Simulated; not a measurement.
{"title": "SiH₄ leaving (*Si)SiH₃, with a neighbour's H, on Si(110), with one H on each top Si atom (after 2 H₂)", "sort": "elimination of a saturated product", "process": "chemical etching, by neutral molecules or atoms in a vacuum, with no ions, light or solvent", "equation": "(*Si)SiH₃ + *Si–H → *Si–*Si + SiH₄(g)", "notation": "A star marks an atom that is bound to the rest of the solid, a dot a dangling bond, and (g) one molecule or atom in the gas.", "surface": "Si(110), with one H on each top Si atom. The surface had already been through (*Si)(*SiH)₂SiH + H₂(g) → (*Si)(*SiH)SiH₂ + *SiH₂. Then came (*Si)(*SiH)SiH₂ + H₂(g) → (*Si)SiH₃ + *SiH₂. Each earlier step gave the lowest such product that a search found, whatever its barrier.", "series": [{"series": "A surface atom takes a neighbour's end group (the atom's end groups: H₃; the atom's bonds to the solid: 1; the earlier steps: 2 × H₂; the group that moves: H)", "what_changes": "the surface and its site", "here": "Si(110), with one H on each top Si atom; site 1; (*Si)SiH₃"}], "method": {"slab": "The slab was cut from the bulk crystal, with 5 atomic layers and an H-capped back. The lowest layer and its H are held. For this record DFT relaxed all but the 24 held atoms of the slab's 88 (Si₆₀H₂₈), in a periodic cell of 11.53 by 10.87 Å at 90° (1.25 nm²) that is 25 Å high. The cell's sides and the held atoms' places were set beforehand, with our DFT code, another plane-wave PAW code.", "dft": "Plane-wave PAW DFT in VASP 6.6.1, with a cutoff of 500 eV, a 2×2 mesh of k-points shifted from Γ by 0.5 and 0.5 of a step, Gaussian smearing of 0.01 eV and a dipole correction. Each gas is one molecule in a box, at the same cutoff. The PAW datasets are VASP's H_GW and Si, whose projectors are applied in real space on slabs. Structures were converged on r²SCAN+rVV10's own forces, to 0.03 eV/Å unless a doubt says otherwise, by our optimiser, in which a learned potential only chooses the next point. Each energy is then a single point from a fresh start, with its total moment held at a whole number. Where a closed shell on a slab had orbitals that polarise easily, or a narrow gap, a start with opposed moments was tried too, and a triplet if that won, if the gap was narrow or, in r²SCAN+rVV10, if one atom had filled and empty levels close together. A molecule with a small gap was tried at other total moments. Other methods began from r²SCAN+rVV10's moments, and on a slab kept an open shell's total. The lowest state is given, and that search can miss a lower one. The values in HSE06-D3(BJ), rev-vdW-DF2 and RPBE are such single points on r²SCAN+rVV10's structures, and not those methods' own minima or saddles. RPBE has no dispersion term, so can put a state that dispersion binds, as it does a large adsorbed molecule, far too high. Short launches in RPBE start each run, seed its spins, and print the charges of r²SCAN+rVV10's orbitals, which they then hold still. Their energies and forces, of which VASP can warn, aren't used. HSE06's exact exchange is on VASP's coarser grid (PRECFOCK = Fast), which by an estimate puts about 1% of such cases off by 0.02 to 0.05 eV, or over 10% of a small value.", "search": "Paths were searched with the potential PET-MAD (PET-MAD-S 1.6, learned from r²SCAN without spin), with D3(BJ) added. From 6 choices of reacting atoms it relaxed 102 poses with the bonds half made, tried to climb from 8 of them to saddles, and drove the bonds from 10 other starts, and found 14 paths, repeats included. 5 of the lowest paths were then tried in DFT. The record gives the lowest, preferring those without side reactions. Each saddle has a negative curvature in DFT, and was followed down on both sides. A lower path, or another reaction altogether, may exist. Beside those counts, a second search from 29 new starts, with another learned potential, offered DFT two further paths. The path that is given came from it. The lowest product was also sought by a second search, from new starts.", "clusters": "A value “on a cluster” is the slab's in HSE06-D3(BJ), plus the named method's less HSE06-D3(BJ)'s on H20Si11, which is cut from each structure around the reacting atoms, with H on its 14 cut bonds. A gas is its own cluster. Those runs are PySCF's, all-electron and scalar-relativistic (X2C), with density fitting and no counterpoise correction. The functionals are in x2c-TZVPPall with added diffuse functions, and the VV10 and rVV10 terms are evaluated on densities that were converged without them. Whatever the cluster leaves out, such as most of a molecule's binding by dispersion, stays the hybrid's. As a test of the cut, the change from r²SCAN+rVV10 to HSE06-D3(BJ) in the reaction energy differs by 0.22 eV between cluster and slab, or 151% of that value. In six steps of deposition, ωB97M-V's values on a cluster lay a mean 0.07 eV (6%) from its values on the whole slab in our DFT code, mostly binding more, and 0.19 eV (25%) for one adsorption.", "zero_point_terms": "They are harmonic, from the vibrations of 14 atoms at and around the reacting bonds, with all the others held. DFT's are from central differences of 0.03 Å, which soften the turning of an X–H, so that a free H₂'s or HF's reads up to about 200i cm⁻¹. "}, "known_errors": ["Against seven measured activation energies of eliminations from silanes, halodisilanes and germanes in the gas, r²SCAN+rVV10 with zero-point terms was off by 0.18 eV on average (8%), and missed our mark on the changes between like reactions (0.28 eV off, or about 100% of their mean size). On those molecules ωB97M-V (7%) and CCSD(T) (5%) met our marks. Taking SiF₂, SiCl₂, GeCl₂ or GeBr₂ out of a whole dimer on a perfect (100) terrace needed about twice the energy that their measured desorption temperatures imply (2.1 eV or 93% more, for an assumed prefactor of 10¹⁴ per second), which missed our mark, so a real face probably loses them by another route. These checks, and any counts of repeated searches, are from calculations in our DFT code, another code. The quickest 26 of 28 steps that were searched afresh in both codes had the same sort of outcome, though in one a search found only a part of the path. Their r²SCAN+rVV10 barriers and other energies differed by a mean 0.018 eV (under 2%), and by at most 0.05 eV but for two reaction energies (0.13 and 0.28 eV), whose searches probably found different products. The other 2 weren't compared.", "In a random 44 steps with a whole barrier, a harder search from another seed moved that by a mean 0.04 eV (3%), and lowered no highest saddle by over 0.05 eV, but in two it found only a barrier 0.3 or 0.5 eV (5 or 48%) higher. Of eight with a partial or stray path, it lowered one by 1.05 eV (75% of those barriers' mean). Of 11 with no barrier, it gave a saddle in one. ", "Energies are electronic ones, extrapolated to no smearing, with no zero-point, thermal or entropy terms and no spin–orbit coupling. They hold for this slab and coverage, and the slab's size wasn't varied for this case.", "A surface that earlier steps prepared may not be in its lowest form. ", "The earlier steps leave the group in a pit, where its neighbours' new atoms can press on it, and its leaving relieves that strain. "], "doubts": ["Some of these results are doubtful; see the notes after them."], "reacting_bonds": {"mechanism_searched": "The reacting Si atom takes H from a nearby atom, and leaves. The two atoms that lose a bond are free to join.", "site_and_mechanism": "from a nearby atom", "bonds_to_form": ["Si49–H86"], "bonds_to_break": ["Si58–H86", "Si49–Si46"], "pairs_that_the_search_drew_together": ["Si58–Si46"]}, "outcome": "One saddle was found on the path.", "values": [{"quantity": "barrier, for a part of the step", "definition": "The energy of the saddle less that of the surface before the step.", "eV": {"r²SCAN+rVV10": 1.52, "HSE06-D3(BJ)": 1.67, "rev-vdW-DF2": 1.3, "RPBE": 0.95, "ωB97M-V on a cluster": 1.75}, "agreement": "The slab's 3 methods with dispersion span 0.37 eV, or 24% of r²SCAN+rVV10's value.", "zero_point_term_to_add_eV": {"r²SCAN+rVV10": -0.06}}, {"quantity": "reverse barrier, for a part of the step", "definition": "The energy of the saddle less that of the path's end.", "eV": {"r²SCAN+rVV10": 1.59, "HSE06-D3(BJ)": 1.56, "rev-vdW-DF2": 1.51, "RPBE": 1.58, "ωB97M-V on a cluster": 1.65}, "agreement": "The slab's 3 methods with dispersion span 0.08 eV, or 5% of r²SCAN+rVV10's value.", "zero_point_term_to_add_eV": {"r²SCAN+rVV10": 0.0}}, {"quantity": "reaction energy", "definition": "The energy of the products apart less that of the surface before the step. It's negative where the step releases energy. The surface after was relaxed from this path's end, and may not be in its lowest form.", "eV": {"r²SCAN+rVV10": 0.14, "HSE06-D3(BJ)": 0.43, "rev-vdW-DF2": 0.03, "RPBE": -0.87, "ωB97M-V on a cluster": 0.39}, "agreement": "The slab's 3 methods with dispersion agree on the sign, and span 0.40 eV, or 286% of r²SCAN+rVV10's value. RPBE, without dispersion, has the opposite sign to r²SCAN+rVV10.", "zero_point_term_to_add_eV": {"r²SCAN+rVV10": -0.09}}, {"quantity": "reaction energy before anything leaves", "definition": "The energy of the path's end less that of the surface before the step.", "eV": {"r²SCAN+rVV10": -0.07, "HSE06-D3(BJ)": 0.11, "rev-vdW-DF2": -0.21, "RPBE": -0.63, "ωB97M-V on a cluster": 0.1}, "agreement": "The slab's 3 methods with dispersion disagree on the sign, and span 0.32 eV. RPBE, without dispersion, has the same sign as r²SCAN+rVV10. ωB97M-V on a cluster has the opposite sign to r²SCAN+rVV10.", "zero_point_term_to_add_eV": {"r²SCAN+rVV10": -0.05}}, {"quantity": "desorption energy of what leaves", "definition": "The energy of the products apart less that of the path's end. It includes the surface's relaxation afterwards, and no barrier to it was searched for.", "eV": {"r²SCAN+rVV10": 0.22, "HSE06-D3(BJ)": 0.32, "rev-vdW-DF2": 0.24, "RPBE": -0.24, "ωB97M-V on a cluster": 0.28}, "agreement": "The slab's 3 methods with dispersion agree on the sign, and span 0.10 eV, or 45% of r²SCAN+rVV10's value. RPBE, without dispersion, has the opposite sign to r²SCAN+rVV10.", "zero_point_term_to_add_eV": {"r²SCAN+rVV10": -0.04}}], "notes": ["Where two minima follow each other on the path, the saddle between them wasn't located. They can differ in conformation or in bonding.", "A separate search over sites and conformers found no product of this equation alone that lies more than 0.05 eV below this path's.", "No rate is given, since the barrier or the vibrations that were calculated don't support one."], "states": {"about": "All of these are r²SCAN+rVV10's, unless a key names another method. An atom's number is its place in the cell, and a bonded neighbour is any atom within about 1.3 times the sum of the covalent radii, which at a saddle can be a mere contact. Energies count from the surface before the step, with any arriving gas far away. An imaginary wavenumber is from DFT's curvature along a direction that the optimiser's model gave, so its size is roughly a lower limit. Stiff vibrations are the harmonic ones above 1300 cm⁻¹, of the atoms around the reacting bonds alone. A slab's gap and edges are those of the whole thin slab at its k-points, surface states and underside included, so they aren't the material's own. Those points omit Γ, so they can overstate even the slab's gap, and serve only to compare states. Where a molecule has no bound empty level, its LUMO is a state of its box. The dipole is the whole cell's, and is positive where its positive end is on top. Bader's charges are left out where their basins were doubtful, and on a slab with covalent bonds between like atoms, where their signs can mislead. Hirshfeld's are on another scale, and are usually several times smaller. ", "in_order": [{"state": "the surface before the step", "is": "a minimum", "energy_eV": 0.0, "lengths_Å": {"Si49–H86": 3.01, "Si58–H86": 1.47, "Si49–Si46": 2.35, "Si58–Si46": 4.4}, "stiff_vibrations_per_cm": [2152, 2195, 2231, 2239, 2255, 2273], "bonded_neighbours_Å": {"Si46": "Si49 2.35, Si37 2.36, Si39 2.36, Si28 2.39", "Si49": "H87 1.48, H85 1.48, H73 1.48, Si46 2.35", "Si58": "H86 1.47, H82 1.49, Si40 2.34, Si51 2.34", "H86": "Si58 1.47"}, "hirshfeld_charges_e": {"Si46": 0.01, "Si49": 0.19, "Si58": 0.12, "H86": -0.07}, "gap_eV": {"r²SCAN+rVV10": 2.11, "HSE06-D3(BJ)": 2.54}, "band_edges_from_the_vacuum_eV": {"r²SCAN+rVV10": {"highest_filled": -5.33, "lowest_empty": -3.22}, "HSE06-D3(BJ)": {"highest_filled": -5.56, "lowest_empty": -3.02}}, "dipole_e_Å": -0.02}, {"state": "the path's start", "is": "a minimum", "energy_eV": 0.0, "lengths_Å": {"Si49–H86": 2.48, "Si58–H86": 1.48, "Si49–Si46": 2.35, "Si58–Si46": 4.21}}, {"state": "intermediate 1", "is": "a minimum", "energy_eV": 1.52, "lengths_Å": {"Si49–H86": 1.58, "Si58–H86": 1.69, "Si49–Si46": 4.29, "Si58–Si46": 3.82}, "other_bonds_since_the_reactants": "Si49–Si58 formed"}, {"state": "the saddle", "is": "a saddle", "energy_eV": 1.52, "lengths_Å": {"Si49–H86": 1.57, "Si58–H86": 1.74, "Si49–Si46": 4.47, "Si58–Si46": 3.73}, "angles_deg": {"Si58–H86–Si49": 127, "Si46–Si49–H86": 28}, "stiff_vibrations_per_cm": [1672, 2112, 2153, 2225, 2254, 2280], "bonded_neighbours_Å": {"Si46": "Si28 2.35, Si39 2.36, Si37 2.39", "Si49": "H85 1.47, H73 1.48, H87 1.48, H86 1.57", "Si58": "H82 1.50, H86 1.74, Si51 2.31, Si40 2.34", "H86": "Si49 1.57, Si58 1.74"}, "hirshfeld_charges_e": {"Si46": -0.08, "Si49": 0.35, "Si58": 0.17, "H86": -0.06}, "gap_eV": {"r²SCAN+rVV10": 0.92, "HSE06-D3(BJ)": 1.28}, "dipole_e_Å": 0.4}, {"state": "the path's end", "is": "a minimum", "energy_eV": -0.07, "lengths_Å": {"Si49–H86": 1.48, "Si58–H86": 3.16, "Si49–Si46": 4.5, "Si58–Si46": 2.53}, "stiff_vibrations_per_cm": [2146, 2189, 2220, 2229, 2232, 2239], "bonded_neighbours_Å": {"Si46": "Si28 2.35, Si39 2.36, Si37 2.47, Si58 2.53", "Si49": "H87 1.48, H86 1.48, H85 1.48, H73 1.48", "Si58": "H82 1.49, Si51 2.35, Si40 2.40, Si46 2.53", "H86": "Si49 1.48"}, "hirshfeld_charges_e": {"Si46": 0.02, "Si49": 0.27, "Si58": 0.09, "H86": -0.08}, "gap_eV": {"r²SCAN+rVV10": 1.87, "HSE06-D3(BJ)": 2.29}, "dipole_e_Å": 0.01}, {"state": "the surface after the step", "is": "a minimum", "lengths_Å": {"Si58–Si46": 2.53}, "stiff_vibrations_per_cm": [2148, 2190], "bonded_neighbours_Å": {"Si46": "Si28 2.35, Si39 2.35, Si37 2.46, Si58 2.53", "Si58": "H82 1.49, Si51 2.35, Si40 2.40, Si46 2.53"}, "hirshfeld_charges_e": {"Si46": 0.02, "Si58": 0.09}, "gap_eV": {"r²SCAN+rVV10": 1.86, "HSE06-D3(BJ)": 2.29}, "band_edges_from_the_vacuum_eV": {"r²SCAN+rVV10": {"highest_filled": -5.33, "lowest_empty": -3.47}, "HSE06-D3(BJ)": {"highest_filled": -5.55, "lowest_empty": -3.26}}, "dipole_e_Å": 0.0}, {"state": "the leaving gas", "is": "a molecule of SiH₄", "lengths_Å": {"Si49–H86": 1.48}, "stiff_vibrations_per_cm": [2231, 2241, 2242, 2242], "bonded_neighbours_Å": {"Si49": "H85 1.48, H87 1.48, H86 1.48, H73 1.48", "H86": "Si49 1.48"}, "hirshfeld_charges_e": {"Si49": 0.29, "H86": -0.07}, "homo_lumo_gap_eV": {"r²SCAN+rVV10": 8.73, "HSE06-D3(BJ)": 8.97}}]}, "structures": {"about": "Positions in Å of the reacting groups and the atoms that hold them, with the vacuum along +z. The minima and saddles are r²SCAN+rVV10's. The slab is periodic in its plane, so two bonded atoms may be printed a cell apart.", "the path's start": "Si28 5.77 4.07 11.14; Si37 3.82 1.30 12.97; Si39 7.70 1.28 12.97; Si40 7.71 6.87 12.91; Si46 5.77 2.63 13.04; Si49 5.88 2.83 15.39; Si51 9.59 4.12 14.85; Si58 7.90 5.73 14.93; H73 7.22 3.11 15.95; H82 8.24 6.72 15.99; H85 4.82 3.54 16.12; H86 6.56 5.21 15.28; H87 5.66 1.39 15.68", "the saddle": "Si28 5.76 4.02 11.10; Si37 3.97 1.46 12.98; Si39 7.61 1.41 12.94; Si40 7.62 6.80 12.89; Si46 5.84 2.93 13.18; Si49 6.43 4.73 17.24; Si51 9.67 4.00 14.81; Si58 7.95 5.53 14.83; H73 7.73 4.47 17.89; H82 8.10 6.46 15.99; H85 5.89 6.05 17.57; H86 6.73 4.65 15.70; H87 5.47 3.61 17.43", "the path's end": "Si28 5.79 4.08 11.01; Si37 3.98 1.56 13.09; Si39 7.73 1.34 12.92; Si40 7.56 6.67 12.95; Si46 6.01 2.96 13.05; Si49 5.70 2.53 17.52; Si51 9.40 3.96 14.76; Si58 7.22 4.75 14.36; H73 6.89 3.26 18.02; H82 6.63 5.14 15.66; H85 4.46 3.20 17.98; H86 5.72 2.53 16.04; H87 5.73 1.13 18.01"}, "notes_on_the_results": {"doubts": ["Si49–Si46 parted between the path's start and intermediate 1, where no saddle was located, so the saddles given are those of other parts of the step.", "Intermediate 1 lies 1.51 eV above the path's start. No path up to it was converged, so a higher saddle may lie there."]}, "run_times": ["search for the lowest product with the learned potential PET-MAD and D3(BJ), 3 runs (86 to 88 atoms): 225 to 294 s each on 16 vCPUs (AMD EPYC).", "relaxations with the learned potential PET-MAD and D3(BJ) (88 atoms): 116 s on 8 vCPUs (AMD EPYC).", "search for the step's paths with the learned potential PET-MAD and D3(BJ) (88 atoms): 1,896 s on 16 vCPUs (Intel Xeon).", "starts for a second search with the learned potential PET-MAD and D3(BJ) (88 atoms): 184 s on 8 vCPUs (AMD EPYC).", "searches for saddles and their ends with a learned potential, and not DFT (88 atoms): 72 s on one shared H100.", "single points on a second search's paths with the learned potential PET-MAD and D3(BJ) (88 atoms): 46 s on 4 vCPUs (Intel Xeon).", "first guesses at the step's saddles with the learned potential PET-MAD and D3(BJ) (88 atoms): 207 s on 16 vCPUs (AMD EPYC).", "relaxations with a learned potential, and not DFT (83 atoms): 9 s on one shared H100.", "checks of the proposed structures with the learned potential PET-MAD and D3(BJ) (88 atoms): 26 s on 8 vCPUs (Intel Xeon).", "single points of a molecule or a capped cluster in HSE06-D3(BJ), ωB97M-V, r²SCAN+rVV10, in a triple-zeta basis, in PySCF, 4 runs (26 to 31 atoms): 214 to 533 s each on 16 vCPUs (AMD EPYC).", "single points of a molecule or a capped cluster in HSE06-D3(BJ), ωB97M-V, r²SCAN+rVV10, in a triple-zeta basis, in PySCF (5 atoms): 21 s on 8 vCPUs (AMD EPYC)."]}